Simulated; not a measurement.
{"formula": "BaSmFe2O5", "space_group": "P4/mmm", "property": "phonon spectrum", "method": {"name": "harmonic phonons by finite displacements in r²SCAN+U", "program": "Our DFT code for the forces and phonopy 4.13 for the interpolation, with our own scripts for the force constants and sums", "known_error": "In our tests of r²SCAN, 11 of 136 crystals with a measured structure had an imaginary mode, and in 7 crystals whose lowest mode was at 20i to 73i cm⁻¹, VASP's lay within 9 cm⁻¹ of it."}, "notes": ["The force constants are from frozen waves at 6 distinct wavevectors, on a superlattice that is at least 7 Å across.", "The LO–TO splitting is from Born charges and ε∞ found by perturbation theory in our DFT code with PBEsol+U, on the crystal as relaxed in PBEsol+U, with a U of 3.5 eV on Fe, so the longitudinal modes and the highest frequency are less sure than the rest.", "The optical frequencies at Γ are without the shift of the longitudinal modes.", "The zone's boundary is listed only where a wave doubles the cell.", "The dispersion's lines are in the reciprocal axes of the conventional cell, and run from Γ up to the wave that doubles the primitive cell. A point with * is interpolated, which is least sure for the lowest branches, and can make a real mode imaginary. At ζ = 0 the longitudinal modes have their shift for that direction. On a superlattice under 10 Å across, a low mode with * can be off by half or more, as one was in our test of HfVGe.", "A negative frequency is an imaginary one.", "Our tests of these vibrations against measurement had no crystal with a partly filled 4f shell in the core.", "The remaining notes are on the crystal's structure and ground state.", "Sm is calculated as trivalent, with its 4f electrons held in the core, so their moment and levels are left out. Its PAW file is pslibrary's, regenerated with an added f projector that was set by agreement with VASP.", "Sm's empty 4f level may really lie below the conduction band, and narrow the gap.", "In our tests on oxides, the gap in r²SCAN with a U missed measured ones by 0.5 eV on average, and was about as often too wide as too narrow.", "r²SCAN+U can choose the wrong magnetic order, or give one to a crystal that really has none."], "caution": "Some of these results are doubtful; see the notes after them.", "structure": {"cell": {"a": 3.957, "c": 7.528}, "sites": [["Ba", "1a", 0, 0, 0], ["Sm", "1b", 0, 0, 0.5], ["Fe", "2h", 0.5, 0.5, 0.268], ["O", "1c", 0.5, 0.5, 0], ["O", "4i", 0, 0.5, 0.3057]], "relaxed_in": "r²SCAN+U (U = 2.5 eV on Fe)", "starting_structure": "a calculated one from the Open Quantum Materials Database"}, "values": {"has_imaginary_modes": true, "most_imaginary_frequency_cm-1": -424, "most_imaginary_at": "M", "highest_frequency_cm-1": 670, "optical_frequencies_at_gamma_cm-1": [-207, 85, 85, 121, 155, 155, 168, 168, 211, 224, 233, 233, 233, 291, 291, 324, 324, 339, 351, 430, 509, 509, 514, 514], "highest_longitudinal_frequency_at_gamma_cm-1": 620, "frequencies_at_zone_boundary_cm-1": {"M": [-424, 78, 91, 91, 118, 120, 120, 136, 208, 208, 229, 247, 248, 278, 278, 302, 302, 317, 317, 345, 345, 388, 395, 429, 517, 566, 661], "X": [-375, 82, 82, 98, 102, 105, 158, 179, 179, 197, 238, 243, 246, 264, 266, 301, 327, 333, 335, 373, 375, 393, 473, 486, 493, 501, 599], "Z": [57, 57, 66, 66, 108, 115, 160, 160, 165, 165, 169, 185, 224, 237, 237, 292, 292, 324, 324, 333, 400, 418, 504, 504, 517, 517, 564], "R": [73, 83, 86, 98, 101, 117, 188, 190, 192, 192, 196, 266, 267, 275, 322, 322, 323, 330, 351, 370, 431, 448, 457, 474, 486, 493, 615], "A": [94, 103, 103, 104, 104, 124, 126, 185, 189, 189, 209, 226, 300, 300, 314, 314, 318, 318, 327, 327, 389, 394, 441, 457, 508, 533, 670]}, "dispersion_cm-1": {"(ζ, 0, 0)": {"ζ = 0": [-207, 0, 0, 0, 85, 85, 121, 155, 168, 168, 180, 211, 224, 233, 233, 248, 291, 324, 324, 339, 351, 412, 430, 509, 514, 514, 620], "ζ = 1/4*": [-307, 63, 72, 89, 92, 110, 120, 167, 185, 193, 219, 227, 232, 240, 249, 271, 306, 336, 340, 345, 356, 406, 442, 502, 502, 509, 611], "ζ = 1/2": [-375, 82, 82, 98, 102, 105, 158, 179, 179, 197, 238, 243, 246, 264, 266, 301, 327, 333, 335, 373, 375, 393, 473, 486, 493, 501, 599]}, "(ζ, ζ, 0)": {"ζ = 0": [-207, 0, 0, 0, 85, 85, 121, 155, 168, 168, 180, 211, 224, 233, 233, 248, 291, 324, 324, 339, 351, 412, 430, 509, 514, 514, 620], "ζ = 1/4*": [-356, 75, 76, 90, 106, 112, 125, 197, 206, 211, 221, 242, 244, 253, 259, 288, 297, 299, 328, 336, 384, 400, 448, 460, 470, 542, 636], "ζ = 1/2": [-424, 78, 91, 91, 118, 120, 120, 136, 208, 208, 229, 247, 248, 278, 278, 302, 302, 317, 317, 345, 345, 388, 395, 429, 517, 566, 661]}, "(0, 0, ζ)": {"ζ = 0": [0, 0, 0, 85, 85, 119, 155, 155, 168, 168, 173, 211, 233, 233, 233, 291, 291, 324, 324, 339, 341, 430, 509, 509, 514, 514, 523], "ζ = 1/4*": [34, 34, 61, 79, 79, 128, 157, 157, 167, 167, 169, 206, 217, 235, 235, 292, 292, 324, 324, 336, 370, 428, 506, 506, 516, 516, 544], "ζ = 1/2": [57, 57, 66, 66, 108, 115, 160, 160, 165, 165, 169, 185, 224, 237, 237, 292, 292, 324, 324, 333, 400, 418, 504, 504, 517, 517, 564]}}, "density_of_states": {"bin_width_cm-1": 40, "percent_of_modes": [0, 4, 15, 3, 10, 9, 10, 9, 10, 4, 6, 5, 6, 2, 1, 2, 1], "percent_imaginary": 2.3}, "mean_frequency_cm-1": null, "zero_point_energy_meV_per_atom": null, "vibrational_entropy_J_per_K_mol_atoms": null, "isochoric_heat_capacity_J_per_K_mol_atoms": null}, "ground_state": {"method": "r²SCAN+U", "program": "our DFT code", "energy_above_hull_meV_per_atom": 24, "magnetic_order_without_4f_moments": "antiferromagnetic"}, "notes_on_the_results": {"notes": ["There are imaginary modes at 3 of the 6 wavevectors that were calculated. The lowest calculated mode is 424i cm⁻¹ at M. It has 69% of its kinetic energy on O and 31% on Fe, and moves the atoms mostly along c. O moves furthest. So the crystal, as calculated, would distort at 0 K.", "The sums over the modes don't count as values, since they need every mode to be real. With every imaginary mode, which is 2.3% of all, taken as a real one of the same size, the sums over the zone give a mean frequency of 280 cm⁻¹, a zero-point energy of 52.1 meV per atom, and at 298 K an entropy of 23.7 and a heat capacity of 21.0 J/(K·mol of atoms).", "In a magnet with a gap, an imaginary mode of over half the spectrum's highest frequency may mean that the electrons' calculated state is itself unstable, or nearly so, to another order of charges or orbitals. Its size may then be far off, and it needn't show that the real crystal distorts.", "The forces are those of its calculated antiferromagnetic order at 0 K.", "The remaining notes are on the crystal's structure and ground state.", "The crystal's relaxation began in space group Pmmm with 9 atoms in the primitive cell, and ended within 0.03 Å of the higher symmetry of space group P4/mmm.", "Another structure of this formula, one built by analogy with a form of BaDyFe₂O₅, in space group Pmma, lies 16 meV per atom below the crystal.", "The lowest calculated mixture of competing phases rests on the fitted energy of Fe, with which that metal's compounds are usually off by 0.1 eV for each of its atoms, and seldom by over 0.3. Alloys and other metal-rich compounds of Fe are left out in r²SCAN+U, and one of them might lower the mixture."]}, "run_times": {"this_property": ["Our DFT code, r²SCAN+U single point, 31 runs (spin-polarised): from 21 s (18 atoms, 256 k-points) to 4.9 min (36 atoms, 128 k-points) on 16 vCPUs, summing to 70 min.", "Our DFT code, PBEsol+U single point, 3 runs (18 atoms, spin-polarised): from 8 s (36 k-points) to 26 s (256 k-points) on 4 vCPUs (AMD EPYC), summing to 51 s.", "Our DFT code, PBEsol+U relaxation (18 atoms, 72 k-points, spin-polarised, 7 steps): 28 s on 16 vCPUs (Intel Xeon).", "Our DFT code, PBEsol+U single point with band energies, 2 runs (18 atoms, 200 k-points, spin-polarised): 16 s (bands at 25 k-points) and 26 s (bands at 61 k-points) on 16 vCPUs (Intel Xeon).", "Our DFT code, PBEsol+U single point with band energies (18 atoms, 200 k-points, bands at 14 k-points, spin-polarised): 24 s on 4 vCPUs (AMD EPYC).", "Our DFT code, PBEsol+U DFPT permittivity and Born charges with their ground state (18 atoms, 200 k-points, 800-point k-mesh for the field's response in a reduced basis, spin-polarised): 8.0 min on 16 vCPUs (Intel Xeon).", "phonopy, phonon spectrum and thermal properties from given force constants (9 atoms): 2 s on 4 vCPUs (Intel Xeon).", "phonopy, phonon density of states from given force constants (9 atoms): 2 s on 4 vCPUs (Intel Xeon).", "phonopy, phonon dispersion from given force constants (9 atoms): 2 s on 4 vCPUs (Intel Xeon).", "Together these used 21 vCPU-hours."]}}